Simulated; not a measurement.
{"formula": "La2PdSi", "space_group": "P2_1/m", "property": "orbital make-up of the electronic states", "method": {"name": "r²SCAN, with Löwdin's projections of the states", "program": "our DFT code", "known_error": "In our tests on 61 crystals, our DFT code and VASP agreed within 0.05 eV on a centre and 1 point on a share nine times in ten, but another choice of orbitals often changes a share by 10 to 60% of itself, and typically moves a centre by 0.1 eV, or by 0.3 for an early metal's d and 0.7 for a metal's p."}, "notes": ["Our DFT code projects the states on free atoms' orbitals, made orthogonal by Löwdin's method, and our own script averages over energy, so counts and shares are approximate.", "A shell's centre is the mean energy of the middle 80% of its filled states, over all its element's atoms, and its marks are the means around their 10% and 90% points. Its count includes its share of the bonds, so a formally empty shell has one too.", "Energies are from the Fermi level, and states are counted down to −12 eV, or −17 for La 5d and Si 3p. A shell may have gaps between its marks, so its centre is a mean and needn't be a level. Weight in a distant band can pull a mark far out, and the centre too.", "Densities of states are of both spins, and are converged to about 5%, except beside narrow peaks and in dips. Those at the Fermi level are averaged over about 0.1 eV, so beside a steep edge they take in its tail.", "The rest of the states lies in shells that aren't named, such as most elements' outer s, or in no orbital, as between the atoms. Most metals' empty p shells aren't projected on, so their neighbours' counts and shares take in part of that weight.", "The d shell of La is wide enough to take in part of the neighbours' states, so its weight in the filled states and at the Fermi level can be too high.", "The f shell of La is empty in the free atom, so its count is mixed in from other states, and its weight in the filled states and at the Fermi level depends much on the projection."], "structure": {"cell": {"a": 6.048, "b": 4.436, "c": 8.419, "beta": 110.52}, "sites": [["La", "2e", 0.1973, 0.25, 0.4175], ["La", "2e", 0.7094, 0.25, 0.9391], ["Pd", "2e", 0.168, 0.25, 0.7814], ["Si", "2e", 0.6338, 0.25, 0.2923]], "relaxed_in": "r²SCAN", "starting_structure": "a calculated one from the Alexandria database"}, "values": {"filled_shells": {"La 5d": {"electrons_per_atom": 2.0, "centre_eV": -1.97, "lower_mark_eV": -5.2, "upper_mark_eV": -0.3}, "La 4f": {"electrons_per_atom": 0.2, "centre_eV": -1.61, "lower_mark_eV": -4.0, "upper_mark_eV": -0.2}, "Pd 4d": {"electrons_per_atom": 9.2, "centre_eV": -3.43, "lower_mark_eV": -3.9, "upper_mark_eV": -2.4}, "Si 3p": {"electrons_per_atom": 3.0, "centre_eV": -1.95, "lower_mark_eV": -3.9, "upper_mark_eV": -0.5}}, "states_at_the_fermi_level_per_eV_per_atom": 0.58, "mean_states_per_eV_per_atom_in_ranges_from_the_fermi_level": {"−1.5 to 0 eV": 0.73, "−0.3 to 0 eV": 0.57, "0 to 0.3 eV": 0.91, "0 to 1.5 eV": 0.95}, "shares_at_the_fermi_level_percent": {"La 5d": 58, "Si 3p": 13, "La 4f": 7, "Pd 4d": 6, "the rest": 15}, "states_at_the_fermi_level_per_eV_per_atom_of_its_element": {"La 5d": 0.67, "La 4f": 0.079, "Pd 4d": 0.15, "Si 3p": 0.31}}, "ground_state": {"method": "r²SCAN", "program": "our DFT code", "energy_above_hull_meV_per_atom": 44, "magnetic_order": "none"}, "notes_on_the_results": {"notes": ["Within 1.5 eV of the Fermi level the density of states, per eV and atom and averaged over about 0.1 eV, is highest (1.28) at +0.85 eV. It stays above half of that from +0.08 to +1.33 eV. Within 1.5 eV of the Fermi level it is lowest (0.56) at −0.05 eV.", "The remaining notes are on the crystal's structure and ground state.", "Another structure of this formula, one from Alexandria in space group Amm2, lies 20 meV per atom below the crystal."]}, "run_times": {"this_property": ["Our DFT code, r²SCAN single point with density of states (8 atoms, 280 k-points, 1,620-point k-mesh for the density of states): 43 s on 16 vCPUs (Intel Xeon)."]}}